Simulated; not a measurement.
{"formula": "Ce(HPO3)2", "space_group": "P-3m1", "property": "band gap under pressure", "method": {"name": "r²SCAN+rVV10, from cells of slightly less and more volume with the shape and atoms relaxed, at 0 K", "program": "dft", "known_error": "In our tests of r²SCAN on nine mostly stiff crystals without moments, the gap's dE/d ln V was on average 1.0 eV from the measured one and its dE/dP 7 meV per GPa, though a soft crystal's error per GPa can be many times that."}, "notes": ["Its molecules, chains or layers are only weakly bound to one another, so the modulus, and any slope per GPa, is rough.", "The remaining notes are on the crystal's structure and ground state.", "The gap in r²SCAN+rVV10 is typically 20 to 30% too narrow, by our tests."], "caution": "Some of these results are doubtful; see the notes after them.", "values": {"gap_slope_with_pressure_meV_per_GPa": 10.9, "gap_slope_with_log_volume_eV": -0.24, "least_direct_gap_slope_with_log_volume_eV": -0.31, "hydrostatic_bulk_modulus_GPa": 21.7}, "structure": {"cell": {"a": 5.748, "c": 5.186}, "sites": [["Ce", "1a", 0, 0, 0], ["H", "2d", "1/3", "2/3", 0.4056], ["P", "2d", "1/3", "2/3", 0.6755], ["O", "6i", 0.1867, 0.8133, 0.7616]], "relaxed_in": "r²SCAN+rVV10", "starting_structure": "a measured one from the Crystallography Open Database"}, "ground_state": {"method": "r²SCAN+rVV10", "program": "dft", "energy_above_hull_meV_per_atom": 120, "band_gap_eV": 1.69, "magnetic_order": "none"}, "notes_on_the_results": {"notes": ["With 2% less and more volume (steps of 0.02 in ln V), and the shape and atoms relaxed, the pressure changes by +0.48 and −0.39 GPa, which is a bulk modulus of 21.7 GPa. Each 1% of volume changes a by 0.00% and c by 1.01%.", "The r²SCAN+rVV10 gap changes by +5 meV when squeezed and by −5 meV when stretched, so dE/d ln V is −0.24 eV and dE/dP is 10.9 meV per GPa.", "The least direct gap changes by +6 meV when squeezed and by −6 meV when stretched, so its dE/d ln V is −0.31 eV and its dE/dP is 14.2 meV per GPa.", "A slope of under 1 eV in the volume is within the method's error, so even its sign is unsure.", "The remaining notes are on the crystal's structure and ground state.", "Its volume ends 6% smaller and its cell's c ends 8% shorter than in the measured structure from which it began. The calculation leaves out thermal and zero-point expansion."]}, "run_times": {"this_property": ["r²SCAN+rVV10 relaxation in a fixed cell, 5 runs (11 atoms, 336 k-points): from 8 s (1 step) to 14 s (5 steps) on 16 vCPUs (AMD EPYC), summing to 49 s.", "r²SCAN+rVV10 single point with band energies, 3 runs (11 atoms, 80 k-points, bands at 51 k-points): 11 to 13 s each on 4 vCPUs (AMD EPYC), summing to 36 s.", "Together these used 15 vCPU-minutes."]}}